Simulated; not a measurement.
{"formula": "Na6Br5Cl", "space_group": "C2/m", "property": "electric field gradients and quadrupole couplings", "method": {"name": "r²SCAN+rVV10", "program": "dft", "known_error": "In our tests on 74 crystals, 83 quadrupole couplings of various elements lay typically 10% from the measured ones, and within 25% four times in five, though small ones can be far off."}, "notes": ["The gradients are for atoms at rest. Vzz is the tensor's principal value of largest size. A coupling is the size of eQVzz/h, for the isotope's tabulated quadrupole moment Q (Stone, IAEA, INDC(NDS)-0833, 2021). A site's number counts its element's sites in the structure's order.", "The remaining notes are on the crystal's structure and ground state.", "The gap of a halide in r²SCAN+rVV10 is typically 25 to 35% too narrow, by our tests."], "caution": "Some of these results are doubtful; see the notes after them.", "structure": {"cell": {"a": 7.16, "b": 12.399, "c": 7.158, "beta": 109.49}, "sites": [["Na", "4i", 0.2578, 0, 0.7448], ["Na", "8j", 0.2438, 0.338, 0.7455], ["Br", "2a", 0, 0, 0], ["Br", "4g", 0, 0.3324, 0], ["Br", "4h", 0, 0.1667, 0.5], ["Cl", "2d", 0, 0.5, 0.5]], "relaxed_in": "r²SCAN+rVV10", "starting_structure": "a calculated one from the Alexandria database"}, "values": {"sites": {"Na1": {"Vzz_1e21_V_per_m2": 0.125, "asymmetry": 0.23, "isotope": "23Na", "quadrupole_coupling_size_MHz": 0.314, "highest_NQR_line_MHz": 0.158}, "Na2": {"Vzz_1e21_V_per_m2": 0.124, "asymmetry": 0.12, "isotope": "23Na", "quadrupole_coupling_size_MHz": 0.313, "highest_NQR_line_MHz": 0.157}, "Br1": {"Vzz_1e21_V_per_m2": 1.45, "asymmetry": 0.64, "isotope": "79Br", "quadrupole_coupling_size_MHz": 10.8, "highest_NQR_line_MHz": 5.77}, "Br2": {"Vzz_1e21_V_per_m2": 0.92, "asymmetry": 0.98, "isotope": "79Br", "quadrupole_coupling_size_MHz": 6.86, "highest_NQR_line_MHz": 3.94}, "Br3": {"Vzz_1e21_V_per_m2": -1.31, "asymmetry": 0.01, "isotope": "79Br", "quadrupole_coupling_size_MHz": 9.78, "highest_NQR_line_MHz": 4.89}, "Cl": {"Vzz_1e21_V_per_m2": 0.036, "asymmetry": 0.6, "Vzz_axis": "at 53° to its shortest bond (to Na)", "isotope": "35Cl", "quadrupole_coupling_size_MHz": 0.072, "highest_NQR_line_MHz": 0.038}}}, "ground_state": {"method": "r²SCAN+rVV10", "program": "dft", "energy_above_hull_meV_per_atom": 4, "magnetic_order": "none"}, "notes_on_the_results": {"notes": ["By Löwdin's projections, Cl's p orbital along the axis of Vzz holds 1.93 electrons, and the two across it 1.93 each on average. These counts move charge from anions to cations, so they compare only between sites with like neighbours, and to about 0.03 electron. In our tests an imbalance of under 0.2 electron followed the gradient poorly.", "Where the asymmetry is near 1, Vzz's sign and axis say little."]}, "run_times": {"this_property": ["r²SCAN+rVV10 single point with electric field gradients (12 atoms, 135 k-points): 5 s on 16 vCPUs (Intel Xeon).", "r²SCAN+rVV10 single point (12 atoms, 135 k-points): 9 s on 16 vCPUs (Intel Xeon).", "Together these used 3.7 vCPU-minutes."]}}